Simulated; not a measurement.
{"material": "Pnma Co₂Si(100) on I4/mmm Bi₂O₂Se(112)", "family": "metals on semiconductors and insulators", "design": {"substrate": "Bi2O2Se", "film": "Co2Si", "fit": 1}, "method": "One abrupt interface between two stoichiometric slabs in vacuum, at 0 K, with the film strained to the substrate. Indices are on the axes of each space group's standard setting. Each crystal was relaxed beforehand in r²SCAN+rVV10 in VASP. The learned potential PET-MAD ranked its faces and endings, and with D3 chose the arrangement, and but for magnetic metals and some other magnets set the film's thinning and inner displacements and each slab's far face, which DFT holds as they are. r²SCAN+rVV10 in our DFT code (PAW, 480 eV, dipole correction) relaxed up to 6 Å on each side of the interface, and the same atoms of each slab alone, for up to three pairs of endings. The values are those of the pair with the highest work of separation less the cost of its two cuts, which is the potential's less what the bare slabs gain in DFT. Band edges are those of the unstrained bulk crystals in HSE06, plus any spin–orbit shift from r²SCAN in VASP, lined up by the atoms' potentials in each slab's middle, and followed to the interface along any field there.", "check_against_measurements": {"summary": "The barriers were compared with published measurements on 249 pairs, whatever face was measured and with a pair's two barriers related by its measured gap, and were 0.45 eV off for electrons and 0.53 for holes (root mean square), with the largest misses on wide gaps. Their differences between two substrates under one metal beat predicting none, though for electrons only narrowly without the gaps of over 5 eV, but those between two metals on one substrate didn't: they were 0.44 eV off against 0.38, though 70% of those measured at 0.2 eV or more had the right sign. The works were compared with those of 62 pairs, mostly from liquid drops on ceramics or glass and then raised by 28% (the median by which the solid metals' calculated surface energies exceed their liquids' measured surface tensions), and were 0.76 J/m² too high on average, most of all on nitrides, SiC and diamond, and their differences were worse than predicting none (1.04 against 0.54 J/m²). The dipole is unchecked. Where two metals' barriers were calculated to differ by 0.65 eV or more, the measured difference was typically a third of that, so a ranking of metals is the calculation's, and may not hold in real contacts. The 25 electron barriers that were calculated at 0.6 eV or less, with 1.5 eV or more for holes, were 0.5 eV too low on average. About a fifth of the library was added after this comparison: most of its magnets, ordered alloys and semimetals, every crystal of over 24 atoms, and those with Pr, Nd or a noble gas. Eleven electron barriers with those metals, seven of them Cr's, were then 0.77 eV off, or 0.43 without Cr on BN, which was 2.2 eV too low. Three more were stopped unfinished.", "properties": {"electron barrier": {"bar": "missed, with an error in a change of substrate of 0.63 eV, against a bar of 0.40 and 1.31 for predicting no change", "least_change_taken_as_resolved": "0.65 eV"}, "hole barrier": {"bar": "missed, with an error in a change of substrate of 0.80 eV, against a bar of 0.40 and 1.71 for predicting no change", "least_change_taken_as_resolved": "0.8 eV"}}, "failed": {"a barrier's change between two metals on one substrate": "an error of 0.44 eV, against a bar of 0.40 and 0.38 for predicting no change", "work of separation": "an error in a change of 1.04 J/m², against a bar of 0.45 and 0.54 for predicting no change"}}, "warnings": ["Co₂Si is taken to have no magnetic order, and so has no spin here, whether or not r²SCAN would give it a moment.", "Nothing tests how far the two crystals would react in time, or whether this interface could be grown. Other faces, endings or oxygen contents can give very different values."], "caution": "Some of these results are doubtful; see the notes after them.", "substrate": {"formula": "Bi2O2Se", "space_group": "I4/mmm", "lattice_lengths_A": [3.884, 3.884, 12.224], "face": "(112)", "cells_in_the_ending": 1, "outer_planes_before_relaxing": "Bi, O₂Se at 0.7 Å, Bi at 1.5 Å, Bi at 2.5 Å", "on_the_relaxed_bare_face": "each element's outermost atom lies at a depth of 0.0 Å for Bi, 0.3 Å for O and 0.4 Å for Se", "r2scan_rvv10_gap_without_spin_orbit_coupling_eV": 0.85, "spin_orbit_coupling_included": true, "bare_ionisation_energy_eV": 5.27}, "film": {"formula": "Co2Si", "space_group": "Pnma", "lattice_lengths_A": [4.798, 3.659, 6.982], "face": "(100)", "cells_in_the_ending": 1, "outer_planes_before_relaxing": "Co, Co at 0.4 Å, CoSi at 1.1 Å, CoSi at 1.7 Å", "on_the_relaxed_bare_face": "each element's outermost atom lies at a depth of 0.0 Å for Co and 0.7 Å for Si", "note": "The lattice lengths are the unstrained crystal's, and the bare levels the strained film's.", "bare_work_function_eV": 4.09}, "fit": "3 cells of Co₂Si(100) on 2 of Bi₂O₂Se(112), with [001] along [11-1], in 73.6 Å² and 180 atoms; the film is strained by +0.1% and −4.0% in the plane and +1.7% along its normal", "values": {"hole_barrier_eV": 1.18, "work_of_separation_J_per_m2": 2.15, "shortest_distance_across_A": 1.88, "interface_dipole_eV": -0.01}, "standard_errors": {"hole_barrier_eV": 0.23, "interface_dipole_eV": 0.23}, "definitions": {"hole_barrier_eV": "The Fermi level less the substrate's valence edge.", "work_of_separation_J_per_m2": "The energy to part the interface into two relaxed slabs, with the film still strained.", "shortest_distance_across_A": "The shortest distance between an atom of the substrate and one of the film.", "interface_dipole_eV": "How far joining raises the film's levels against the substrate's, from where a common vacuum level puts them.", "standard_errors": "Rough allowances for tied endings, a field in a slab, charge in r²SCAN's bands or a semimetal's gap on the k-mesh. They aren't statistical, and leave out the method's own error."}, "search": ["the learned potential PET-MAD, with D3's dispersion, relaxed 48 placings of 3 pairs of endings, and has a work of separation of 2.21 J/m² for this one", "Bi₂O₂Se ends, before relaxing and in one cell of its face, in Bi, O₂Se at 0.7 Å, Bi at 1.5 Å, Bi at 2.5 Å", "Co₂Si ends, before relaxing and in one cell of its face, in Co, Co at 0.4 Å, CoSi at 1.1 Å, CoSi at 1.7 Å"], "bonding": "shortest distance across 1.88 Å (Co–O, the film's atom first); contacts within 1.17 times their covalent radii and 0.7 Å of both atoms' shortest: Co–O 5.4 per nm² at 1.88–2.02 Å, Co–Se 4.1 per nm² at 2.26–2.44 Å, Co–Bi 5.4 per nm² at 2.67 Å", "structure": {"cell_A": [[0.0, 6.701, 0.0], [-10.987, 0.0, 0.0], [0.0, 0.0, 48.0]], "symbols": "Bi O O Se Bi Bi O O Se Bi Bi O O Se Bi Bi O O Se Bi Bi O O Se Bi Bi O O Se Bi Bi O O Se Bi Bi O O Se Bi Bi O O Se Bi Bi O O Se Bi Bi O O Se Bi Bi O O Se Bi Bi O O Se Bi Bi O O Se Bi Bi O O Se Bi Bi O O Se Bi Bi O O Se Bi Bi O O Se Bi Co Si Si Co Co Co Co Si Si Co Co Co Co Si Si Co Co Co Co Si Si Co Co Co Co Si Si Co Co Co Co Si Si Co Co Co Co Si Si Co Co Co Co Si Si Co Co Co Co Si Si Co Co Co Co Si Si Co Co Co Co Si Si Co Co Co Co Si Si Co Co Co Co Si Si Co Co Co Co Si Si Co Co Co Co Si Si Co Co Co", "substrate_atoms": 90, "positions_from_the_learned_potential_A": [[-2.75, 0.8, 7.27], [-1.44, 5.79, 7.61], [-4.06, 5.79, 7.61], [-0.01, 2.23, 7.63], [-2.75, 4.15, 8.25], [-0.0, 6.31, 9.2], [-4.1, 4.52, 10.02], [-1.4, 4.52, 10.01], [-2.75, 1.18, 10.0], [-10.99, 2.85, 10.7], [-2.75, 5.12, 11.8], [-1.37, 3.41, 12.53], [-4.12, 3.41, 12.53], [-0.0, 0.05, 12.53], [-2.75, 1.69, 13.27], [-0.0, 3.99, 14.3], [-4.12, 2.28, 15.04], [-1.37, 2.28, 15.04], [-2.75, 5.63, 15.04], [-0.0, 0.57, 15.77], [-2.75, 2.87, 16.81], [-1.37, 1.15, 17.54], [-4.12, 1.15, 17.54], [-0.0, 4.5, 17.54], [-2.75, 6.14, 18.28], [-0.0, 1.74, 19.31], [-4.12, 0.03, 20.05], [-1.37, 0.03, 20.05], [-2.75, 3.38, 20.05], [0.0, 5.01, 20.78], [-2.75, 0.61, 21.82], [-1.37, 5.6, 22.55], [-4.12, 5.6, 22.55], [0.0, 2.25, 22.55], [-2.71, 3.87, 23.3], [-10.98, 6.23, 24.29], [-4.14, 4.44, 25.06], [-1.38, 4.52, 25.07], [-2.76, 1.11, 24.97], [-10.98, 2.95, 25.91], [-2.86, 5.02, 26.89], [-1.41, 3.56, 27.57], [-4.22, 3.24, 27.58], [-5.49, 6.53, 27.97], [-2.72, 1.54, 28.04], [-8.24, 0.8, 7.27], [-6.93, 5.79, 7.61], [-9.55, 5.79, 7.61], [-5.5, 2.23, 7.63], [-8.24, 4.15, 8.25], [-5.5, 6.31, 9.2], [-9.59, 4.52, 10.02], [-6.89, 4.52, 10.01], [-8.24, 1.18, 10.0], [-5.49, 2.85, 10.7], [-8.24, 5.12, 11.8], [-6.87, 3.41, 12.53], [-9.61, 3.41, 12.53], [-5.49, 0.05, 12.53], [-8.24, 1.69, 13.27], [-5.49, 3.99, 14.3], [-9.61, 2.28, 15.04], [-6.87, 2.28, 15.04], [-8.24, 5.63, 15.04], [-5.49, 0.57, 15.77], [-8.24, 2.87, 16.81], [-6.87, 1.15, 17.54], [-9.61, 1.15, 17.54], [-5.49, 4.5, 17.54], [-8.24, 6.14, 18.28], [-5.49, 1.74, 19.31], [-9.61, 0.03, 20.05], [-6.87, 0.03, 20.05], [-8.24, 3.38, 20.05], [-5.49, 5.01, 20.78], [-8.24, 0.61, 21.82], [-6.87, 5.6, 22.55], [-9.61, 5.6, 22.55], [-5.49, 2.25, 22.55], [-8.27, 3.87, 23.3], [-5.49, 6.19, 24.24], [-9.6, 4.52, 25.07], [-6.84, 4.44, 25.06], [-8.23, 1.11, 24.97], [-5.49, 2.75, 25.76], [-8.11, 5.02, 26.89], [-6.75, 3.25, 27.58], [-9.56, 3.55, 27.57], [-10.98, 0.1, 27.52], [-8.25, 1.54, 28.04], [-9.15, 5.44, 40.73], [-9.15, 0.93, 40.53], [-10.98, 4.32, 40.11], [-10.98, 2.06, 39.89], [-10.98, 6.49, 39.38], [-9.15, 3.44, 39.08], [-9.15, 1.16, 38.28], [-9.15, 5.6, 38.31], [-10.98, 2.28, 37.67], [-10.98, 4.52, 37.66], [-10.98, 0.12, 36.93], [-9.15, 3.09, 36.61], [-9.15, 5.4, 35.98], [-9.15, 0.92, 35.8], [-10.98, 4.27, 35.36], [-10.98, 2.06, 35.2], [-10.98, 6.42, 34.54], [-9.14, 3.5, 34.22], [-9.15, 1.17, 33.54], [-9.13, 5.65, 33.39], [-10.98, 2.28, 32.92], [-10.98, 4.52, 32.85], [-10.98, 0.13, 32.12], [-9.17, 3.09, 31.8], [-9.1, 5.41, 31.12], [-9.16, 0.88, 30.87], [-10.98, 4.32, 30.62], [-10.98, 2.07, 30.48], [-10.97, 6.42, 29.74], [-9.25, 3.56, 29.43], [-1.82, 5.44, 40.73], [-1.82, 0.93, 40.53], [-3.66, 4.32, 40.11], [-3.65, 2.06, 39.89], [-3.65, 6.49, 39.38], [-1.82, 3.44, 39.08], [-1.82, 1.16, 38.28], [-1.82, 5.6, 38.31], [-3.65, 2.28, 37.67], [-3.66, 4.52, 37.66], [-3.65, 0.12, 36.93], [-1.82, 3.09, 36.61], [-1.82, 5.4, 35.98], [-1.82, 0.92, 35.8], [-3.65, 4.27, 35.36], [-3.65, 2.06, 35.2], [-3.66, 6.42, 34.53], [-1.84, 3.51, 34.22], [-1.83, 1.17, 33.54], [-1.84, 5.65, 33.39], [-3.66, 2.31, 32.93], [-3.66, 4.53, 32.74], [-3.67, 0.17, 32.09], [-1.8, 3.09, 31.8], [-1.87, 5.41, 31.12], [-1.8, 0.88, 30.86], [-3.7, 4.29, 30.41], [-3.6, 2.11, 30.5], [-3.8, 6.43, 29.68], [-1.72, 3.55, 29.44], [-5.49, 5.44, 40.73], [-5.48, 0.93, 40.53], [-7.32, 4.32, 40.11], [-7.31, 2.06, 39.89], [-7.32, 6.49, 39.38], [-5.49, 3.44, 39.08], [-5.49, 1.16, 38.28], [-5.48, 5.6, 38.31], [-7.32, 2.28, 37.67], [-7.32, 4.52, 37.66], [-7.32, 0.12, 36.93], [-5.49, 3.09, 36.61], [-5.49, 5.4, 35.98], [-5.48, 0.92, 35.8], [-7.32, 4.27, 35.36], [-7.32, 2.06, 35.2], [-7.31, 6.42, 34.53], [-5.49, 3.51, 34.19], [-5.49, 1.18, 33.53], [-5.48, 5.65, 33.4], [-7.31, 2.31, 32.93], [-7.31, 4.53, 32.74], [-7.3, 0.17, 32.09], [-5.49, 3.09, 31.72], [-5.48, 5.42, 31.19], [-5.49, 0.97, 30.72], [-7.26, 4.29, 30.41], [-7.37, 2.12, 30.49], [-7.17, 6.42, 29.68], [-5.48, 3.19, 29.16]], "relaxed_positions_A": [[-2.75, 0.8, 7.27], [-1.44, 5.79, 7.61], [-4.06, 5.79, 7.61], [-0.01, 2.23, 7.63], [-2.75, 4.15, 8.25], [-0.0, 6.31, 9.2], [-4.1, 4.52, 10.02], [-1.4, 4.52, 10.01], [-2.75, 1.18, 10.0], [-10.99, 2.85, 10.7], [-2.75, 5.12, 11.8], [-1.37, 3.41, 12.53], [-4.12, 3.41, 12.53], [0.0, 0.05, 12.53], [-2.75, 1.69, 13.27], [0.0, 3.99, 14.3], [-4.12, 2.28, 15.04], [-1.37, 2.28, 15.04], [-2.75, 5.63, 15.04], [0.0, 0.57, 15.77], [-2.75, 2.87, 16.81], [-1.37, 1.15, 17.54], [-4.12, 1.15, 17.54], [0.0, 4.5, 17.54], [-2.75, 6.14, 18.28], [0.0, 1.74, 19.31], [-4.12, 0.03, 20.05], [-1.37, 0.03, 20.05], [-2.75, 3.38, 20.05], [0.0, 5.01, 20.78], [-2.75, 0.61, 21.82], [-1.37, 5.6, 22.55], [-4.12, 5.6, 22.55], [0.0, 2.25, 22.55], [-2.71, 3.88, 23.32], [-10.99, 6.24, 24.28], [-4.14, 4.43, 25.08], [-1.38, 4.53, 25.07], [-2.77, 1.09, 24.96], [-10.98, 2.98, 25.93], [-2.88, 5.04, 26.9], [-1.41, 3.59, 27.59], [-4.22, 3.25, 27.6], [-5.49, 6.52, 27.98], [-2.71, 1.56, 28.07], [-8.24, 0.8, 7.27], [-6.93, 5.79, 7.61], [-9.55, 5.79, 7.61], [-5.5, 2.23, 7.63], [-8.24, 4.15, 8.25], [-5.5, 6.31, 9.2], [-9.59, 4.52, 10.02], [-6.89, 4.52, 10.01], [-8.24, 1.18, 10.0], [-5.49, 2.85, 10.7], [-8.24, 5.12, 11.8], [-6.87, 3.41, 12.53], [-9.61, 3.41, 12.53], [-5.49, 0.05, 12.53], [-8.24, 1.69, 13.27], [-5.49, 3.99, 14.3], [-9.61, 2.28, 15.04], [-6.87, 2.28, 15.04], [-8.24, 5.63, 15.04], [-5.49, 0.57, 15.77], [-8.24, 2.87, 16.81], [-6.87, 1.15, 17.54], [-9.61, 1.15, 17.54], [-5.49, 4.5, 17.54], [-8.24, 6.14, 18.28], [-5.49, 1.74, 19.31], [-9.61, 0.03, 20.05], [-6.87, 0.03, 20.05], [-8.24, 3.38, 20.05], [-5.49, 5.01, 20.78], [-8.24, 0.61, 21.82], [-6.87, 5.6, 22.55], [-9.61, 5.6, 22.55], [-5.49, 2.25, 22.55], [-8.28, 3.88, 23.32], [-5.49, 6.2, 24.23], [-9.6, 4.53, 25.07], [-6.84, 4.43, 25.08], [-8.21, 1.09, 24.96], [-5.49, 2.76, 25.77], [-8.1, 5.04, 26.9], [-6.76, 3.25, 27.6], [-9.56, 3.58, 27.59], [-10.98, 0.12, 27.54], [-8.26, 1.56, 28.07], [-9.15, 5.46, 40.78], [-9.15, 0.96, 40.58], [-10.98, 4.34, 40.16], [-10.98, 2.09, 39.95], [-10.98, 6.52, 39.44], [-9.15, 3.47, 39.14], [-9.15, 1.18, 38.34], [-9.15, 5.63, 38.36], [-10.98, 2.31, 37.72], [-10.98, 4.54, 37.71], [-10.98, 0.15, 36.99], [-9.15, 3.11, 36.67], [-9.15, 5.43, 36.04], [-9.15, 0.95, 35.85], [-10.98, 4.3, 35.41], [-10.98, 2.08, 35.25], [-10.98, 6.44, 34.59], [-9.13, 3.54, 34.24], [-9.14, 1.2, 33.58], [-9.13, 5.68, 33.42], [-10.98, 2.31, 32.95], [-10.98, 4.55, 32.89], [-10.98, 0.16, 32.16], [-9.16, 3.12, 31.83], [-9.1, 5.43, 31.18], [-9.16, 0.9, 30.89], [-10.98, 4.37, 30.64], [-10.98, 2.1, 30.53], [-10.98, 6.47, 29.77], [-9.28, 3.6, 29.45], [-1.83, 5.46, 40.78], [-1.82, 0.96, 40.58], [-3.66, 4.34, 40.16], [-3.65, 2.09, 39.95], [-3.66, 6.52, 39.44], [-1.82, 3.47, 39.14], [-1.82, 1.18, 38.34], [-1.82, 5.63, 38.36], [-3.65, 2.31, 37.72], [-3.66, 4.54, 37.71], [-3.65, 0.15, 36.99], [-1.82, 3.11, 36.67], [-1.83, 5.43, 36.04], [-1.82, 0.95, 35.85], [-3.66, 4.3, 35.41], [-3.66, 2.08, 35.25], [-3.66, 6.43, 34.58], [-1.84, 3.54, 34.24], [-1.83, 1.2, 33.58], [-1.85, 5.68, 33.42], [-3.67, 2.33, 32.96], [-3.67, 4.55, 32.76], [-3.69, 0.21, 32.12], [-1.81, 3.12, 31.83], [-1.88, 5.43, 31.18], [-1.82, 0.9, 30.89], [-3.71, 4.31, 30.4], [-3.61, 2.13, 30.52], [-3.76, 6.42, 29.7], [-1.7, 3.6, 29.45], [-5.49, 5.46, 40.78], [-5.48, 0.96, 40.58], [-7.32, 4.34, 40.16], [-7.32, 2.09, 39.95], [-7.32, 6.52, 39.44], [-5.49, 3.47, 39.14], [-5.49, 1.18, 38.34], [-5.49, 5.63, 38.36], [-7.32, 2.31, 37.72], [-7.32, 4.54, 37.71], [-7.32, 0.15, 36.99], [-5.49, 3.11, 36.67], [-5.49, 5.43, 36.04], [-5.49, 0.95, 35.85], [-7.32, 4.3, 35.41], [-7.32, 2.08, 35.25], [-7.31, 6.43, 34.58], [-5.49, 3.54, 34.2], [-5.49, 1.21, 33.6], [-5.49, 5.7, 33.4], [-7.31, 2.33, 32.96], [-7.31, 4.55, 32.76], [-7.29, 0.21, 32.12], [-5.49, 3.11, 31.73], [-5.49, 5.45, 31.19], [-5.49, 0.98, 30.64], [-7.27, 4.31, 30.4], [-7.37, 2.13, 30.52], [-7.22, 6.42, 29.7], [-5.49, 3.2, 29.16]], "largest_force_eV_per_A": 0.036}, "notes_on_the_results": {"known_limit": "Against measurements of liquid metals on crystals with a gap, this method's works of separation did worse than predicting no change. They are those of ideal, clean faces, and can be many times the measured ones, above all on diamond, SiC and nitrides. Our DFT code often warns that a k-mesh, which is shifted off Γ, lacks the crystal's symmetry. For 107 bulk crystals with that warning, the HSE06 gaps were within 0.1 eV of VASP's. Its effect on the slabs is untested. ", "warnings": ["The Fermi level has reached r²SCAN's own conduction band, whose carriers hold it back, so the barriers are less sure. The edges are read just behind the relaxed atoms.", "A negative barrier's size isn't reliable, since the edges were corrected after the charge had settled, and the k-mesh misses the band's extremum. It means that there is little or no barrier, and that the other is about the gap.", "Co₂Si relaxed to a volume 6% under that of the measured structure from which it started."]}, "run_times": ["structure search with the learned potential PET-MAD and D3 (180 atoms): 725 s on 16 vCPUs (AMD EPYC).", "r²SCAN+rVV10 potentials and edges of a bulk crystal in our DFT code (5 atoms): 5 s on 16 vCPUs (AMD EPYC).", "HSE06 band edges of a bulk crystal in our DFT code (5 atoms): 6 s on 16 vCPUs (AMD EPYC).", "r²SCAN+rVV10 relaxation of a slab in our DFT code, 7 runs (90 to 180 atoms): 127 to 1,347 s each on 16 vCPUs (AMD EPYC).", "r²SCAN+rVV10 single point of a slab in our DFT code, 3 runs (180 atoms): 377 to 595 s each on 60 vCPUs (AMD EPYC, Intel Xeon).", "r²SCAN+rVV10 single point of a slab in our DFT code, 4 runs (90 atoms): 99 to 217 s each on 16 vCPUs (AMD EPYC)."]}